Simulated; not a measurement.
{"formula": "ScCu5Zn2", "space_group": "P4/mmm", "property": "optical response and colour of a metal", "method": {"name": "r²SCAN", "program": "dft", "known_error": "In our tests on 21 metals, its reflectance near 633 nm missed the measured one by 4 percentage points in the median, but by 19 to 28 in copper, TiN and AuAl₂, and in an earlier test by 38 in VN."}, "notes": ["The spectrum is that of independent particles, without local fields or spin–orbit coupling. The free electrons' damping isn't calculated, but taken as 0.1 eV. The transitions between bands are smeared by 0.1 eV, and their lifetimes, which would smooth peaks and dips, are left out.", "A reflectance is a flat surface's at normal incidence, and the colour is that of its mirror reflection in daylight. They and ε are means over polarisations. The film is free-standing and has that mean ε, and the sunlight is AM1.5G. The sphere is far smaller than the wavelength, and a value for a range is a mean over photon energy. The dip is the lowest clear local minimum from 390 to 750 nm, and its place is only rough.", "r²SCAN puts the filled d bands of Cu too high, so any transitions from them begin too low, in a true metal by some tenths of an eV.", "The lowest plasmon is taken as the first energy at which ε₁ rises through zero with an ε₂ under 2, or under 5 if that zero is sharp. The strongest peak of energy loss can lie far higher. Over 8 eV ε₁ often grazes zero, so the plasmon can be many eV wide, and another zero could have counted. Its energy hasn't been tested against measurement."], "values": {"unscreened_plasma_energy_of_free_electrons_eV": 6.09, "polarisation_of_plasmon_and_onset": "none, as they are those of the mean ε", "lowest_plasmon_eV": 13.36, "interband_onset_eV": null, "reflectance_percent": {"450 nm": 46, "550 nm": 46, "633 nm": 64, "650 nm": 67}, "permittivity_at_633_nm": {"ε1": -8.4, "ε2": 9.6}, "dip_in_reflectance": {"wavelength_nm": 520, "reflectance_percent": 42}, "interband_ε2": {"0.5 eV": 58, "0.75 eV": 35, "1 eV": 30, "1.25 eV": 26, "1.5 eV": 16, "2 eV": 8.9, "3 eV": 12, "5 eV": 5.4}, "plasmonic_quality_−ε1/ε2_at_633_nm": 0.88, "colour_CIELAB": {"L*": 76, "a*": 12, "b*": 4, "C*": 13}, "sunlight_absorbed_by_an_opaque_piece_percent": 33, "daylight_through_a_10_nm_film_percent": 41, "width_of_hyperbolic_range_eV": 0.0, "absorption_of_a_small_sphere_in_water_um2_per_um3": {"400 to 700 nm": 21, "700 to 1350 nm": 4.4}, "mean_interband_ε2_from_800_to_2500_nm": 31}, "structure": {"cell": {"a": 4.23, "c": 5.935}, "sites": [["Sc", "1a", 0, 0, 0], ["Cu", "1d", 0.5, 0.5, 0.5], ["Cu", "4i", 0, 0.5, 0.274], ["Zn", "1b", 0, 0, 0.5], ["Zn", "1c", 0.5, 0.5, 0]], "relaxed_in": "r²SCAN", "starting_structure": "a calculated one from the Open Quantum Materials Database"}, "ground_state": {"method": "r²SCAN", "program": "dft", "energy_above_hull_meV_per_atom": 105, "magnetic_order": "none"}, "notes_on_the_results": {"notes": ["The free electrons' plasma energy is 6.09 eV (6.0 across c and 6.2 along c). The mean ε₁ first rises through zero at 2.54 eV, but with an ε₂ of 11 that is too damped to count as a plasmon. The lowest zero that is sharp, or has little loss, is the plasmon at 13.36 eV.", "Up to 8 eV, the mean ε₂ of the transitions between bands has a local peak of 15 at 3.4 eV. It is already over 1 at 0.3 eV, the lowest energy that is looked at, so no onset is given. A clear window, in which it stays under 1 just above the plasmon, is looked for only where the plasmon lies under 5 eV.", "At 633 nm, depending on the polarisation, it reflects 61% across c and 70% along c, a contrast of 8 points by the unrounded values.", "Between 0.5 and 5 eV, a small sphere of it in water absorbs with its most prominent peak at 2.18 eV, where its cross-section for each volume is 27 μm² per μm³ and ε is −2.5 + 7.3i for the polarisation that absorbs most. By 5 eV that cross-section has risen further, to 82. The sphere's plasmon needs ε₁ near −3.5 and a small ε₂.", "From 2.31 eV to 3.41 eV, ε₁ is negative for one polarisation and positive for another, and that is the widest of several such stretches. But to count as hyperbolic it has to be larger in size than ε₂ in both, and no such range is 0.05 eV wide. Within that stretch it comes nearest at 2.60 eV, where ε is 3.6 + 10i across c and −6.6 + 13i along c."]}, "run_times": {"this_property": ["r²SCAN single point with independent-particle optics (8 atoms, 500 k-points, 106 bands, k·p interpolation between the k-points): 91 s on 4 vCPUs (Intel Xeon)."]}}